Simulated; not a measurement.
{"material": "amorphous Si₀.₆Mg₀.₄O₀.₉₇N₀.₄₂ on GaN", "family": "amorphous insulators on GaN and silicon carbide", "design": {"channel": "GaN", "host": "Si", "guest": "Mg", "share": 0.4, "nitrogen": 0.3}, "what": "one cell of amorphous Si₀.₆Mg₀.₄O₀.₉₇N₀.₄₂", "formula": "Mg21N22O52Si32", "method": "Quenched from the melt with the learned potential PET-MAD, which also gave the vibrations, and relaxed with its cell in r²SCAN (our DFT code). The gap with vibrations is from one snapshot, so its difference from the gap at rest is noisy. A gap is at Γ. It passes over one filled level for every 20 anions, and up to as many empty ones that are spread over fewer than ten atoms. The optical permittivity is from r²SCAN in VASP.", "check_against_measurements": {"summary": "Barriers for holes were compared with 18 photoemission values from three groups, mostly of simple oxides on GaN. A change of insulator within one group's values was 0.63 eV off, against 1.03 eV for predicting no change, but among the metal oxides alone it was hardly better than predicting no change. Barriers for electrons failed the same check (1.6 eV off, no better than no change), and oxynitrides, the interface's own dipole and the other properties are unchecked.", "properties": {"barrier for holes": {"bar": "missed, with an error in a change of 0.63 eV, where 0.5 was allowed and predicting no change gives 1.03", "least_change_taken_as_resolved": "0.65 eV"}}, "failed": {"barrier for electrons": "an error in a change of 1.63 eV, against a bar of 0.50 and 1.60 for predicting no change"}}, "known_limit": "Against 12 measured cases on GaN and SiC, ten of this method's conduction edges were within about 0.8 eV, as often high as low. MgO's was about 3 eV too low, and that of an oxide of Al and Ti 1.5 eV too high. So a change in the barrier for electrons between insulators was no better than predicting none.", "caveats": ["By our own rule, a cell is partly crystallised if its cations' strongest Bragg peak is over half a perfect crystal's. Glassy ones have 0.15 to 0.4 of it, and some lie between.", "The hybrid's gaps of these glasses can miss those of real films by about 2 eV either way. Silica's is 9.9 eV against a measured 8.9 (Afanas'ev and Stesmans, 2000), and MgO's barriers on GaN are 2.3 eV for holes and 0.1 for electrons, against a measured 1.2 and 2.8 (Supardan and colleagues, 2019)."], "quench_ps": 13.8, "partly_crystallised": false, "density_g_cm3": 2.667, "optical_permittivity_zz": 2.802, "gap_ev": {"r2scan": 3.944, "hse06": 4.877, "dielectric_dependent_pbe0": 6.569, "dielectric_dependent_pbe0_with_vibrations": 6.291}, "cations": {"Mg": {"anions_around": 4.333, "median_bond_angstrom": 2.041}, "Si": {"anions_around": 4.0, "median_bond_angstrom": 1.672}}, "largest_force_left_ev_angstrom": 0.028, "structure_from_learned_potential": {"lattice_angstrom": [[11.692, 0.0, 0.0], [0.0, 11.692, 0.0], [0.0, 0.0, 11.692]], "sites_fractional": [["Mg", 0.1919, 0.5306, 0.4158], ["N", 0.5701, 0.4402, 0.8121], ["O", 0.2071, 0.4493, 0.7013], ["Si", 0.6081, 0.7141, 0.8899], ["Si", 0.701, 0.0813, 0.888], ["Mg", 0.2444, 0.0679, 0.5549], ["O", 0.6625, 0.2023, 0.8259], ["Si", 0.7798, 0.2231, 0.2892], ["O", 0.2825, 0.5768, 0.2781], ["O", 0.6813, 0.7348, 0.4576], ["N", 0.4811, 0.9137, 0.5563], ["N", 0.772, 0.5462, 0.3599], ["Si", 0.7277, 0.2633, 0.5494], ["N", 0.0817, 0.3644, 0.3453], ["Mg", 0.9214, 0.8883, 0.4904], ["N", 0.5858, 0.0202, 0.9598], ["Mg", 0.9472, 0.5215, 0.3361], ["N", 0.0432, 0.1064, 0.9938], ["N", 0.4308, 0.5835, 0.094], ["O", 0.0277, 0.5796, 0.1956], ["O", 0.7695, 0.9167, 0.5737], ["Si", 0.9155, 0.0299, 0.0255], ["Si", 0.482, 0.9123, 0.2527], ["O", 0.5611, 0.6629, 0.7684], ["O", 0.4078, 0.9307, 0.1376], ["N", 0.7958, 0.1087, 0.0043], ["O", 0.0109, 0.552, 0.9626], ["O", 0.3333, 0.3841, 0.1701], ["Si", 0.2511, 0.9201, 0.8089], ["Mg", 0.4794, 0.1725, 0.3842], ["O", 0.2614, 0.1865, 0.1041], ["O", 0.9599, 0.9958, 0.6353], ["Si", 0.5962, 0.3121, 0.8847], ["Si", 0.3988, 0.9067, 0.4398], ["Si", 0.0051, 0.6441, 0.5735], ["N", 0.7952, 0.5305, 0.8009], ["Mg", 0.4039, 0.6484, 0.386], ["Mg", 0.9869, 0.1633, 0.6043], ["O", 0.0734, 0.1707, 0.2117], ["O", 0.4407, 0.0143, 0.3442], ["Mg", 0.2214, 0.6195, 0.7371], ["O", 0.5043, 0.9025, 0.7784], ["N", 0.3048, 0.0011, 0.7047], ["Si", 0.1054, 0.1158, 0.8592], ["Si", 0.6912, 0.4914, 0.8927], ["Si", 0.1813, 0.2912, 0.4244], ["O", 0.2249, 0.1829, 0.8793], ["O", 0.7146, 0.7972, 0.875], ["Mg", 0.1877, 0.2983, 0.7616], ["N", 0.6955, 0.3715, 0.977], ["Mg", 0.1623, 0.6897, 0.1973], ["O", 0.1351, 0.1976, 0.5172], ["Si", 0.3299, 0.252, 0.2059], ["O", 0.4624, 0.2199, 0.2223], ["O", 0.0551, 0.6164, 0.7002], ["N", 0.3643, 0.2886, 0.6933], ["N", 0.4224, 0.5147, 0.6249], ["Si", 0.4754, 0.5453, 0.7593], ["O", 0.0421, 0.5659, 0.4643], ["Si", 0.1753, 0.7873, 0.4585], ["O", 0.916, 0.7889, 0.7825], ["Mg", 0.69, 0.8006, 0.3024], ["O", 0.2134, 0.7894, 0.7822], ["O", 0.6267, 0.6635, 0.2126], ["O", 0.2596, 0.677, 0.4832], ["Mg", 0.8086, 0.2755, 0.0556], ["Mg", 0.3513, 0.6796, 0.9723], ["O", 0.615, 0.9295, 0.2195], ["Si", 0.8968, 0.9844, 0.2899], ["Mg", 0.9432, 0.6205, 0.8285], ["O", 0.7535, 0.2848, 0.4073], ["O", 0.1887, 0.9856, 0.1383], ["Si", 0.8286, 0.8711, 0.8481], ["O", 0.2636, 0.391, 0.4917], ["N", 0.6439, 0.6044, 0.9791], ["O", 0.8395, 0.8666, 0.3292], ["O", 0.5009, 0.1081, 0.7047], ["N", 0.7771, 0.9985, 0.7903], ["O", 0.5047, 0.786, 0.9574], ["N", 0.5767, 0.2712, 0.5416], ["O", 0.6148, 0.4662, 0.1796], ["O", 0.9008, 0.9078, 0.9621], ["O", 0.1349, 0.7879, 0.3223], ["Si", 0.4625, 0.212, 0.6153], ["Si", 0.4442, 0.9786, 0.6772], ["N", 0.4476, 0.8056, 0.3422], ["Si", 0.7827, 0.5088, 0.6607], ["Si", 0.141, 0.1166, 0.1031], ["Si", 0.6434, 0.5449, 0.2965], ["O", 0.2705, 0.2301, 0.331], ["O", 0.6856, 0.2233, 0.1867], ["O", 0.0488, 0.3735, 0.107], ["Si", 0.8181, 0.0226, 0.6496], ["Si", 0.0301, 0.303, 0.2274], ["O", 0.0032, 0.0002, 0.3759], ["O", 0.2065, 0.5443, 0.0746], ["O", 0.1206, 0.9788, 0.8266], ["O", 0.8863, 0.2917, 0.221], ["O", 0.3858, 0.1506, 0.5163], ["O", 0.8051, 0.0889, 0.3045], ["O", 0.9366, 0.9898, 0.1574], ["O", 0.6672, 0.55, 0.5824], ["Si", 0.065, 0.5126, 0.0786], ["Mg", 0.1492, 0.9548, 0.3114], ["Mg", 0.6597, 0.0563, 0.1179], ["O", 0.0504, 0.1939, 0.7585], ["N", 0.0526, 0.7824, 0.5431], ["Si", 0.5717, 0.5842, 0.1035], ["N", 0.2513, 0.9192, 0.4566], ["Mg", 0.3878, 0.1759, 0.8467], ["O", 0.7874, 0.3764, 0.6129], ["Mg", 0.6289, 0.8348, 0.578], ["Mg", 0.5481, 0.4492, 0.5272], ["Si", 0.4888, 0.9242, 0.9164], ["Mg", 0.0496, 0.8555, 0.708], ["N", 0.336, 0.9419, 0.9331], ["N", 0.8604, 0.613, 0.5814], ["O", 0.3636, 0.5879, 0.8341], ["O", 0.4874, 0.2645, 0.9573], ["O", 0.2468, 0.7771, 0.0745], ["Mg", 0.5594, 0.3152, 0.115], ["N", 0.8076, 0.1541, 0.5944], ["Si", 0.7501, 0.6188, 0.4849], ["O", 0.5329, 0.5314, 0.3799], ["Si", 0.3204, 0.4132, 0.63], ["Si", 0.2904, 0.9069, 0.0698], ["Si", 0.3208, 0.5197, 0.1559]]}, "structure_after_r2scan": {"lattice_angstrom": [[11.371, -0.217, -0.04], [-0.217, 11.847, 0.124], [-0.04, 0.124, 11.79]], "sites_fractional": [["Mg", 0.1985, 0.5363, 0.4176], ["N", 0.569, 0.437, 0.8178], ["O", 0.1964, 0.4336, 0.7077], ["Si", 0.6074, 0.7093, 0.8882], ["Si", 0.7043, 0.0868, 0.8766], ["Mg", 0.2309, 0.0591, 0.5491], ["O", 0.6596, 0.2072, 0.8205], ["Si", 0.7764, 0.2201, 0.2906], ["O", 0.2811, 0.5854, 0.2745], ["O", 0.6758, 0.7299, 0.4608], ["N", 0.4856, 0.9166, 0.5551], ["N", 0.7714, 0.5479, 0.3638], ["Si", 0.7251, 0.2646, 0.5485], ["N", 0.0779, 0.3672, 0.3425], ["Mg", 0.9215, 0.8895, 0.4849], ["N", 0.5819, 0.0228, 0.9445], ["Mg", 0.9481, 0.517, 0.3408], ["N", 0.0482, 0.1031, 0.992], ["N", 0.4302, 0.5849, 0.0901], ["O", 0.0204, 0.5787, 0.1951], ["O", 0.7692, 0.9166, 0.5719], ["Si", 0.9127, 0.0335, 0.0227], ["Si", 0.4933, 0.9288, 0.2495], ["O", 0.5575, 0.657, 0.77], ["O", 0.4116, 0.9516, 0.1396], ["N", 0.798, 0.1164, 0.9926], ["O", 0.001, 0.5627, 0.9626], ["O", 0.3054, 0.3919, 0.1734], ["Si", 0.251, 0.8979, 0.8191], ["Mg", 0.4807, 0.1834, 0.3931], ["O", 0.2734, 0.1884, 0.1101], ["O", 0.9641, 0.0031, 0.625], ["Si", 0.5988, 0.3116, 0.8878], ["Si", 0.4087, 0.9158, 0.4349], ["Si", 0.0097, 0.6476, 0.5725], ["N", 0.7976, 0.531, 0.7967], ["Mg", 0.4102, 0.6611, 0.3735], ["Mg", 0.9893, 0.1734, 0.6114], ["O", 0.0729, 0.18, 0.2011], ["O", 0.4595, 0.0262, 0.3429], ["Mg", 0.2209, 0.6002, 0.7492], ["O", 0.4961, 0.8912, 0.7737], ["N", 0.2832, 0.9592, 0.6928], ["Si", 0.1161, 0.0966, 0.8622], ["Si", 0.6955, 0.4919, 0.8936], ["Si", 0.1754, 0.2941, 0.4239], ["O", 0.2443, 0.1567, 0.8843], ["O", 0.712, 0.7994, 0.865], ["Mg", 0.2076, 0.2831, 0.7782], ["N", 0.7034, 0.3723, 0.9777], ["Mg", 0.1577, 0.6934, 0.1974], ["O", 0.129, 0.1983, 0.5144], ["Si", 0.3281, 0.2651, 0.2132], ["O", 0.465, 0.2509, 0.2366], ["O", 0.0597, 0.6214, 0.6995], ["N", 0.3578, 0.2856, 0.6864], ["N", 0.4144, 0.5135, 0.6311], ["Si", 0.4712, 0.5362, 0.7645], ["O", 0.0464, 0.569, 0.4674], ["Si", 0.1803, 0.7906, 0.452], ["O", 0.9197, 0.8003, 0.7798], ["Mg", 0.6776, 0.8039, 0.3063], ["O", 0.2352, 0.7618, 0.8298], ["O", 0.628, 0.6646, 0.2119], ["O", 0.2683, 0.6853, 0.4741], ["Mg", 0.8218, 0.2781, 0.0516], ["Mg", 0.3315, 0.678, 0.9657], ["O", 0.6272, 0.9372, 0.2074], ["Si", 0.8934, 0.9892, 0.2906], ["Mg", 0.9437, 0.6321, 0.8245], ["O", 0.7426, 0.2837, 0.4037], ["O", 0.1889, 0.9895, 0.1347], ["Si", 0.8295, 0.8776, 0.8437], ["O", 0.2586, 0.3945, 0.4919], ["N", 0.65, 0.6038, 0.978], ["O", 0.8329, 0.8715, 0.3326], ["O", 0.4766, 0.0975, 0.7144], ["N", 0.7807, 0.0034, 0.7838], ["O", 0.5065, 0.7812, 0.9565], ["N", 0.5711, 0.2685, 0.5481], ["O", 0.6177, 0.4697, 0.1794], ["O", 0.893, 0.9123, 0.963], ["O", 0.1305, 0.788, 0.3195], ["Si", 0.4524, 0.2043, 0.6216], ["Si", 0.4313, 0.9662, 0.6734], ["N", 0.464, 0.8198, 0.3389], ["Si", 0.7841, 0.506, 0.6589], ["Si", 0.1461, 0.1213, 0.1012], ["Si", 0.6423, 0.546, 0.2962], ["O", 0.2669, 0.234, 0.3357], ["O", 0.6844, 0.2111, 0.1846], ["O", 0.0412, 0.3805, 0.1012], ["Si", 0.8181, 0.0252, 0.6415], ["Si", 0.0295, 0.3083, 0.2229], ["O", 0.0104, 0.9993, 0.3677], ["O", 0.2012, 0.5572, 0.0708], ["O", 0.1194, 0.9582, 0.8382], ["O", 0.8828, 0.293, 0.2204], ["O", 0.3808, 0.1388, 0.5202], ["O", 0.8117, 0.0941, 0.3211], ["O", 0.9201, 0.9986, 0.1562], ["O", 0.664, 0.5422, 0.5823], ["Si", 0.056, 0.5202, 0.0769], ["Mg", 0.1531, 0.9516, 0.3027], ["Mg", 0.6595, 0.0609, 0.1018], ["O", 0.0647, 0.1767, 0.7626], ["N", 0.0572, 0.7863, 0.5406], ["Si", 0.5742, 0.5861, 0.102], ["N", 0.258, 0.9224, 0.4431], ["Mg", 0.4138, 0.1314, 0.8906], ["O", 0.7927, 0.3768, 0.6093], ["Mg", 0.6269, 0.8277, 0.5807], ["Mg", 0.5356, 0.4467, 0.5274], ["Si", 0.4927, 0.9139, 0.9093], ["Mg", 0.0484, 0.8725, 0.6938], ["N", 0.3422, 0.9444, 0.9338], ["N", 0.861, 0.6155, 0.5814], ["O", 0.3609, 0.5673, 0.8448], ["O", 0.4959, 0.2565, 0.9697], ["O", 0.2521, 0.7844, 0.0838], ["Mg", 0.5712, 0.318, 0.117], ["N", 0.8067, 0.1574, 0.5923], ["Si", 0.7471, 0.6172, 0.4861], ["O", 0.5268, 0.5327, 0.3774], ["Si", 0.3107, 0.4082, 0.6312], ["Si", 0.2943, 0.9134, 0.0715], ["Si", 0.3154, 0.5262, 0.155]]}, "run_times": ["r²SCAN and HSE06 on the channel's crystal in our DFT code (4 atoms): 11 s on 16 vCPUs (Intel Xeon).", "melt, quench and vibrations of the glass with PET-MAD, 6 runs (127 atoms): 1,802 to 2,136 s each on 4 vCPUs (AMD EPYC, Intel Xeon).", "r²SCAN relaxation of the glass in our DFT code, 6 runs (127 atoms): 93 to 500 s each on 16 vCPUs (AMD EPYC, Intel Xeon).", "levels of the glass in our DFT code, once with HSE06 and twice with dielectric-dependent PBE0, 6 runs (127 atoms): 211 to 695 s each on 16 vCPUs (AMD EPYC, Intel Xeon).", "melt and quench of the insulator on the channel with PET-MAD, 10 runs (312 atoms): 674 to 1,185 s each on 16 vCPUs (AMD EPYC, Intel Xeon).", "r²SCAN relaxation of the stack in our DFT code, 10 runs (402 atoms): 386 to 932 s each on 16 vCPUs (AMD EPYC, Intel Xeon)."]}